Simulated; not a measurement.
{"property": "binding energies and charge levels of a defect pair", "host": "wurtzite GaN", "formula": "GaN", "space_group": "P6_3mc", "defect": "Cd on a site of Ga next to an interstitial Be", "symbol": "Cd_Ga–Be_i", "method": "The defects' values and the gaps are calculated by DFT, and not measured. The main ones are the hybrid HSE06's, with r²SCAN's beside them where those were obtained. The program is the DFT code, a plane-wave PAW code, at 420 eV, with one mean-value k-point in each supercell. In every functional the cell is held at r²SCAN's lattice, and the host's sites and the distances between them are r²SCAN's. At each charge r²SCAN relaxed many starts in the small cell (sites, bonds made or broken, spins and random moves), and the best of those in the main cell. HSE06 then relaxed the best few at the charges that might be stable, with further starts where a carrier might settle on one atom. Charged cells have Kumagai and Oba's correction (Phys. Rev. B 89, 195205), by our own code, with the static permittivity. Band edges are the perfect crystal's in the same functional, a hybrid's from a coarse mesh plus r²SCAN's change to a fine one, and they aren't shifted to the measured gap. As a check of the size, r²SCAN's lowest structures were relaxed again in the large cell. There is no spin–orbit coupling, dispersion term or vibrational energy. Each run's spin is collinear and fixed. Open shells with no net spin were tried only on dangling bonds in a covalent crystal, or where some moments had turned over by themselves. Holes on separate anions were mostly tried only with parallel spins, so their net spin is undecided.", "known_error": "Against 60 measured levels of pairs, most of them in Si and none a deep one in an oxide, this method's HSE06 missed by 0.09 eV on average and by at most 0.42, so close levels or spins may be in the wrong order, and 14 of the 60 came out metastable or at or beyond a band's edge. Against 18 measured binding energies HSE06 missed by 0.21 eV on average and by at most 0.74, nearly always binding too strongly. Other functionals' values weren't checked against measurements. Levels in wide-gap oxides and nitrides are probably less sure, since they move with the share of exact exchange. The large cell moved about 95% of r²SCAN's levels and bindings by 0.09 eV or less, though it tends to move a layered host's further. Searching 61 defects again, with three times the random moves, found a lower state in HSE06 for 5 of them, by 0.2 to 0.5 eV, and at 7 of 183 stable charges.", "definitions": "The two parts are nearest neighbours of their kinds of site, and an interstitial lies beside its partner or on an atom beside it. A binding energy is the separate parts' energy less the pair's, so it's positive where they attract. At a fixed charge the parts share it in the cheapest way that their counted states allow, which may leave a hole (h⁺) or an electron (e⁻) to the crystal. At a given Fermi level each has its own stable charge, and electrons come and go at that level. A neutral defect is the lowest of its neutral state and its charged ones with their carriers given to the crystal, at the band's edge or self-trapped. Each charge has the lowest sites, shape and spin that were found for it, so a level may join states on unlike sites. Levels are thermodynamic. Stable charges, structures and unlabelled values are HSE06's. A level at or just beyond an edge is of a localised state, and may lie inside the real gap, above all where HSE06's is too narrow. Another functional's values are for the same charges, from its own valence band, and may lie outside its own gap. They're left out where no such state was obtained in it, or its lowest isn't counted. A state isn't counted if a carrier has over 30% of its weight spread on the far half of the atoms, so shallow, hydrogen-like levels are missing, and such a donor or acceptor shows as charged across the gap. Nor is one in which the host breaks down at an extreme charge, by joining its anions with more holes than the parts bring or by further atoms leaving their sites, though most that have a milder charge's shape do count, as do most pairs with v_O at +2. Such states weren't searched in full. A state's energy is its cell's less the perfect cell's, with its electrons exchanged at the valence band's top and no reservoir for its atoms. Its nearest atoms are in Å from its middle. An atom's moment is the spin in its share of the cell, which can be a neighbour's dangling bond's. A small v is a vacancy.", "notes_with_values_in_HSE06_unless_they_name_another_method": [], "band_gap_eV": {"HSE06": 3.2, "r2SCAN": 2.35}, "binding_energies": {"at_fixed_charge": [{"reaction": "Cd_Ga(-1) + Be_i(+2) → Cd_Ga–Be_i(+1)", "binding_eV": {"HSE06": 1.37, "r2SCAN": 1.36, "r2SCAN_in_the_large_cell": 1.34}}], "by_fermi_level_in_HSE06": [{"fermi_level": "the valence band's top", "reaction": "Cd_Ga(0) + Be_i(+2) + e⁻ → Cd_Ga–Be_i(+1)", "binding_eV": {"HSE06": 0.91}}, {"fermi_level": "mid-gap", "reaction": "Cd_Ga(-1) + Be_i(+2) → Cd_Ga–Be_i(+1)", "binding_eV": {"HSE06": 1.37}}, {"fermi_level": "the conduction band's bottom", "reaction": "Cd_Ga(-1) + Be_i(+2) → Cd_Ga–Be_i(+1)", "binding_eV": {"HSE06": 1.37}}], "between_neutral_defects_in_HSE06": {"binding_eV": {"HSE06": 4.1}, "with_their_carriers_in_the_crystal": ["Cd_Ga–Be_i(+1)", "Be_i(+2)"]}}, "stable_charges_in_HSE06": [1], "charge_transition_levels": [], "parts_alone": {"Cd_Ga": {"stable_charges_in_HSE06": [0, -1], "charge_transition_levels": [{"transition": "(0/-1)", "above_valence_band_eV": {"HSE06": 0.47, "r2SCAN": 0.24, "r2SCAN_in_the_large_cell": 0.23}, "below_conduction_band_in_HSE06_eV": 2.73}]}, "Be_i": {"stable_charges_in_HSE06": [2], "charge_transition_levels": []}}, "states": [{"method": "HSE06", "charge": 2, "stable_for_fermi_levels_eV": null, "net_spin_μB": 1, "structure": "One Cd lies on a 4-fold site of Ga, with 4 N at 2.13 to 2.25 Å. One Be lies between the sites, with 3 N at 1.61 to 1.67 Å and 5 Ga at 2.22 to 2.55 Å. Those two atoms are 3.84 Å apart. Its largest moments, in μB, are 0.53 on N.", "energy_eV": {"HSE06": -4565.562}, "of_which_Kumagai_Oba_correction_eV": 0.872}, {"method": "HSE06", "charge": 1, "stable_for_fermi_levels_eV": [0.0, 3.2], "net_spin_μB": 0, "structure": "One Cd lies on a 4-fold site of Ga, with 4 N at 2.16 to 2.30 Å. One Be lies between the sites, with 3 N at 1.60 to 1.67 Å and 5 Ga at 2.22 to 2.55 Å. Those two atoms are 3.89 Å apart.", "energy_eV": {"HSE06": -4565.812}, "of_which_Kumagai_Oba_correction_eV": 0.288, "nearest_atoms": ["Cd -1.64 0.95 0.45", "Be 1.64 -0.95 -0.45", "N 0.26 -0.15 -0.28", "N 1.58 -2.60 -0.19", "N 3.04 -0.07 -0.20", "N -3.41 -0.07 -0.25", "N -1.64 2.99 -0.25", "N -1.64 0.94 2.62", "Ga 3.32 -1.92 0.60", "Ga 1.53 1.10 0.56", "Ga -0.19 -1.88 0.56", "Ga 3.15 0.05 -2.24", "Ga 1.53 -2.76 -2.23", "Ga -0.06 0.03 -2.23"], "next_state_found": {"method": "HSE06", "higher_by_eV": {"HSE06": 0.15}, "net_spin_μB": 0, "structure": "One Be lies between the sites, with 3 N at 1.68 to 1.73 Å, 2 Ga at 2.27 to 2.28 Å and 1 Cd at 2.35 Å. One Cd lies 0.39 Å from a 4-fold site of Ga, with 4 N at 2.07 to 2.29 Å and 1 Be at 2.35 Å. Those two atoms are 2.35 Å apart."}}], "search": {"charges_tried": [-1, 0, 1, 2, 3], "r2SCAN_relaxations_in_the_small_cell": 367, "r2SCAN_relaxations_in_the_main_cell": 25, "HSE06_relaxations": 5}, "host_crystal": {"lattice": "relaxed in r²SCAN", "primitive_cell_Å": ["3.1830 0.0000 0.0000", "-1.5915 2.7566 0.0000", "0.0000 0.0000 5.1833"], "atoms_Å": ["Ga 0.0000 1.8377 0.0001", "Ga 1.5915 0.9189 2.5917", "N 0.0000 1.8377 1.9530", "N 1.5915 0.9189 4.5447"], "static_permittivity_in_r2SCAN_xx_yy_zz": [9.6, 9.6, 10.6], "supercells": {"small": {"atoms": 72, "nearest_image_Å": 9.9}, "main": {"atoms": 156, "nearest_image_Å": 12.6, "matrix": [[3, -1, 1], [-2, -3, 2], [1, -2, -2]], "k_point": [0.23, 0.27, 0.25]}, "large": {"atoms": 312, "nearest_image_Å": 16.4}}}, "run_times": ["search of many r²SCAN relaxations, four at a time, in the small cell, 9 runs (72 to 73 atoms): 732 to 1,622 s each on 16 vCPUs (AMD EPYC).", "r²SCAN relaxation, in the main cell, 26 runs: 49 to 235 s each on 8 vCPUs (AMD EPYC, Intel Xeon).", "HSE06 band edges, in the primitive cell (4 atoms): 11 s on 32 vCPUs (AMD EPYC).", "r²SCAN band edges, in the primitive cell, 2 runs (4 atoms): 6 to 9 s each on 32 vCPUs (AMD EPYC).", "HSE06 relaxation, in the main cell, 6 runs: 6 to 17 s each on one H100.", "r²SCAN relaxation, in the large cell: 58 s on 32 vCPUs (AMD EPYC).", "r²SCAN relaxation, in the large cell: 6 s on one H100."]}